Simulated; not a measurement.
{"formula": "Ba3ZnRuIrO9", "space_group": "P-3m1", "property": "Mössbauer parameters", "of": {"nucleus": "193Ir"}, "method": {"name": "r²SCAN", "program": "dft", "known_error": "These runs use the DFT code's usual PAW data, as the ground state did."}, "notes": ["The hyperfine field rests on the calculated magnetic order, leaves out its orbital and dipolar parts, which can be as large, and isn't given as a value. It has hardly been tested at this nucleus, and may be several times off.", "Spin–orbit coupling is left out, which can move the gradients at and beside Ir. In our tests it moved some heavy elements' by next to nothing, and Bi's in Bi₂Se₃ by over half.", "The gradients are those of the magnetic state, whose order, uneven filling of the orbitals or slight distortion can give a site a gradient or an asymmetry that the structure's symmetry forbids.", "The gradient at Ir depends on how its open d shell is filled, which spin–orbit coupling, left out here, can change. In our tests on four salts of Fe with nearly degenerate d orbitals, the splittings were mostly 1.6 to 3 times too large.", "The remaining notes are on the crystal's structure and ground state.", "The magnetic orders were compared without spin–orbit coupling, which is strong on Ru and Ir, and can change which is lowest.", "r²SCAN can choose the wrong magnetic order, or give one to a crystal that really has none."], "caution": "The crystal's structure or ground state is in some doubt; see the notes after the results.", "values": {"sites": {"Ir": {"isomer_shift_mm_per_s": -0.14, "quadrupole_splitting_mm_per_s": -2.13, "Vzz_1e21_V_per_m2": -13.4, "asymmetry": 0.41, "Vzz_axis": "towards a neighbouring O", "contact_hyperfine_field_T": null}}}, "structure": {"cell": {"a": 5.78, "c": 14.242}, "sites": [["Ba", "2c", 0, 0, 0.2488], ["Ba", "2d", "1/3", "2/3", 0.0877], ["Ba", "2d", "1/3", "2/3", 0.4108], ["Zn", "1a", 0, 0, 0], ["Zn", "1b", 0, 0, 0.5], ["Ru", "2d", "1/3", "2/3", 0.6533], ["Ir", "2d", "1/3", "2/3", 0.8443], ["O", "6i", 0.1716, 0.8284, 0.5835], ["O", "6i", 0.1706, 0.8294, 0.9171], ["O", "6i", 0.484, 0.516, 0.7496]], "relaxed_in": "r²SCAN", "starting_structure": "a calculated one from the Materials Project"}, "ground_state": {"method": "r²SCAN", "program": "dft", "energy_above_hull_meV_per_atom": 5, "magnetic_order": "antiferromagnetic"}, "notes_on_the_results": {"notes": ["The parameters are for atoms at rest. Velocities are for the γ ray of 73 keV. The splitting has the sign of eQVzz, for the ground level's tabulated quadrupole moment Q of +751 mb (Stone, IAEA, INDC(NDS)-0833, 2021).", "At Ir the calculation gives a contact hyperfine field of size 55.3 T.", "By Löwdin's projections in the DFT code, Ir's d orbitals hold 6.84 electrons, and dxy + dx²−y² − (dxz + dyz)/2 − dz² is −0.25, with z along the axis of Vzz. These counts move charge from anions to cations, so they compare only between sites with like neighbours, and to about 0.03 electron. A positive imbalance makes Vzz more positive, but uneven p orbitals, which aren't counted, often outweigh it.", "The isomer shift is against Ir metal, from the density at the nucleus by a straight line that is fitted to the measured shifts of 7 sites. So few sites make the known error itself unsure, and five of them are complex ions, which we calculated in salts of our own choice.", "The remaining notes are on the crystal's structure and ground state.", "In its magnetic order, a distortion strains the crystal by up to 0.3% and shifts atoms by up to 0.02 Å, which is averaged out in the structure that is given.", "Without a U, the gap in r²SCAN of a compound with moments on an open d shell can be several times too narrow.", "We don't give the band gap with spin–orbit coupling, which is in doubt."]}, "run_times": {"this_property": ["r²SCAN single point with electric field gradients (60 atoms, 64 k-points, spin-polarised): 2.1 min on 16 vCPUs (Intel Xeon).", "r²SCAN single point (60 atoms, 64 k-points, spin-polarised): 4.8 min on 16 vCPUs (AMD EPYC).", "Together these used 1.8 vCPU-hours."]}}